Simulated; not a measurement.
{"formula": "Sr2Bi2O2Se3", "space_group": "C2/m", "property": "self-trapping of a carrier as a small polaron", "of": {"carrier": "hole"}, "method": {"name": "r²SCAN supercell at one k-point, searched from several distortions in PBEsol, with the carrier's self-interaction avoided by taking its energy from an orbital of the distorted, neutral cell and its forces from a run with a twentieth of it", "program": "VASP 6.6.1, with our DFT code for the permittivities", "known_error": "In 34 cases in oxides and halides, of which only three were free holes, it agreed with measurement on whether a carrier traps itself."}, "notes": ["A starting distortion around a single atom was calculated for Se, Bi and O, and for no other element.", "Only a few of the crystal's bonds and sites were distorted, so a trap elsewhere isn't ruled out.", "The values leave out spin–orbit coupling.", "The remaining notes are on the crystal's structure and ground state.", "Without spin–orbit coupling, the gap in r²SCAN of a compound of Pb, Bi or Po can be far wider than the real one, as it is in PbTe and Bi₂Te₃.", "With spin–orbit coupling a gap in r²SCAN is usually too narrow, so it needn't be nearer the real one than the gap without."], "values": {"trapping_energy_eV": 0.0}, "structure": {"cell": {"a": 13.566, "b": 4.101, "c": 9.581, "beta": 123.17}, "sites": [["Sr", "4i", 0.1069, 0, 0.3977], ["Bi", "4i", 0.3086, 0, 0.8624], ["O", "4i", 0.3126, 0, 0.6479], ["Se", "2a", 0, 0, 0], ["Se", "4i", 0.3714, 0, 0.2858]], "relaxed_in": "r²SCAN", "starting_structure": "a measured one from the Crystallography Open Database"}, "ground_state": {"method": "r²SCAN", "program": "our DFT code", "energy_above_hull_meV_per_atom": 0, "magnetic_order": "none"}, "notes_on_the_results": {"notes": ["The supercell has 54 atoms, and its images lie 10.2 Å apart. In that cell, at one mean-value k-point, away from Γ, VASP relaxed six starting distortions with PBEsol, in which none bound the hole, and then the likeliest of them with r²SCAN. In r²SCAN, at that k-point, the undistorted cell's highest filled orbital is 67% on Se, 21% on Bi and 10% on O, counting only what lies within spheres about the atoms.", "No self-trapped hole was found. From the likeliest starting structure it spread too far to count as localised in both functionals, even when the forces that it exerts on the atoms were artificially increased. So the trapping energy is given as 0. A large polaron, wider than the cell, isn't ruled out.", "The remaining notes are on the crystal's structure and ground state.", "The crystal's relaxation began in space group P2_1/c with 18 atoms in the primitive cell, and ended within 0.03 Å of the higher symmetry of space group C2/m."]}, "run_times": {"this_property": ["Our DFT code, r²SCAN single point (9 atoms, 48 k-points): 8 s on 4 vCPUs (AMD EPYC).", "Our DFT code, r²SCAN DFPT Γ-point phonons, permittivity and Born charges with their ground state (9 atoms, 81 k-points, 375-point k-mesh for the density and further k-points of its own for the field's response): 1.9 min on 16 vCPUs (AMD EPYC).", "pydefect, finite-size charge corrections, 3 runs: 3 to 4 s each on 4 vCPUs (AMD EPYC), summing to 10 s."]}}